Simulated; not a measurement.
{"formula": "ScWN3", "space_group": "P2_1/m", "property": "point defect", "of": {"defect": "Sc vacancy"}, "method": {"name": "HSE06 supercell at one k-point, with the atoms held where r²SCAN left them after a search in PBEsol, and corrected for its size", "program": "VASP 6.6.1, with our DFT code for the band gap and the permittivities, and pydefect 0.10.1 for the correction"}, "notes": ["Charges from +3 to −3 were calculated, in a supercell of 80 atoms whose images lie 10.6 Å apart. There, at one mean-value k-point, away from Γ, VASP relaxed 51 defect structures with PBEsol, and then, with r²SCAN, the best at each charge that the defect held. A relaxation stops, often at its first step in the second functional, once it is predicted to gain under 4 meV more in the first or 8 meV in the second, and that gain is counted. One that runs out of steps may have up to 50 meV left. The size correction (after Kumagai and Oba) uses a static permittivity of 14 to 24 by axis.", "At a charge of −1 or above, the vacancy's holes can bond the anions around it in many ways. So further starting structures brought those anions together, or moved one towards the empty site. The most promising new structures, if any, were also relaxed in r²SCAN, and count where it finds them clearly lower. A still lower one isn't ruled out.", "Only the nearest neighbours are listed, so longer bonds may be left out.", "The remaining notes are on the crystal's structure and ground state.", "The gap in r²SCAN is typically 20 to 30% too narrow, by our tests."], "caution": "Some of these results are doubtful; see the notes after them.", "values": {"host_band_gap_eV": 2.58, "stable_charges": null, "transition_levels": [{"charges": "+3/+2", "above_valence_band_eV": 1.35, "below_conduction_band_eV": 1.24}, {"charges": "+2/-3", "above_valence_band_eV": null, "below_conduction_band_eV": null}]}, "structure": {"cell": {"a": 5.319, "b": 3.466, "c": 7.907, "beta": 107.91}, "sites": [["Sc", "2e", 0.0291, 0.25, 0.3276], ["W", "2e", 0.4823, 0.25, 0.8165], ["N", "2e", 0.2062, 0.25, 0.606], ["N", "2e", 0.6291, 0.25, 0.1129], ["N", "2e", 0.783, 0.25, 0.759]], "relaxed_in": "r²SCAN", "starting_structure": "a calculated one from the Open Quantum Materials Database"}, "ground_state": {"method": "r²SCAN", "program": "our DFT code", "energy_above_hull_meV_per_atom": 4, "magnetic_order": "none"}, "notes_on_the_results": {"notes": ["VASP then ran HSE06 on eight of the defect's structures and on the perfect cell, with the atoms held. Those are the states that were stable in r²SCAN or might become so, and the hybrid hasn't tested any other charge. The valence-band top is the perfect cell's highest level, moved by r²SCAN's step from its k-point to the true top, and the gap of 2.6 eV is HSE06's by our DFT code. These values leave out spin–orbit coupling, which hardly changes the ground state's gap.", "The study in r²SCAN has these doubts. The closed shell at a charge of +1 came out unstable beside a stable open one, from whose structure it wasn't started. So a lower form or spin of it may have been missed, and its energy and levels aren't settled. That charge may be the lowest in mid-gap, so the energy there isn't settled. With the Fermi level at the valence-band top, W on Sc's site and a distant vacancy of W together cost 3.5 eV less, so there this vacancy may turn into such a pair. The hybrid ran only on its structures, so a level beside a charge of +1 isn't settled here either.", "As the Fermi level rises through the gap, the defect's charge seems to go from +3 to +2, then −3. (+3/+2) lies 1.35 eV above the valence-band top and 1.24 eV below the conduction-band bottom. (+2/−3) isn't settled, and came out 1.49 eV above the valence-band top and 1.10 eV below the conduction-band bottom. It takes more than one electron at once (negative U), and there the charge +1 lies 0.11 eV higher, 0 lies 0.68 eV higher, −1 lies 0.66 eV higher and −2 lies 0.58 eV higher.", "Counting from the valence-band top, the study from r²SCAN's energies, in the same gap, has (+3/+2) at 1.28 eV; (+2/−3) at 1.40 eV. Not all of that study's levels are settled.", "At a charge of −3, its 6 nearest N (at first 2.11 to 2.29 Å away) move about 0.2 Å outwards. At a charge of +2, with one unpaired electron and 55% of the atoms' spin on one N and one W, one N atom nearby moves 2.0 Å, and then has 2 N at 1.36 to 1.39 Å. At a charge of +3, one N atom nearby moves 2.1 Å, into the empty site, and then has 2 N at 1.32 Å.", "At a charge of +3, HSE06 leaves a force of 1.6 eV/Å, net of any in the perfect cell, on an atom, so that state might gain up to some tenths of an eV by relaxing.", "HSE06 often makes so wide a gap too narrow, by a few tenths of an eV or, in the widest, by over 2 eV, so levels may lie further from one edge or both than is given, and one just inside the true gap may be missed."], "on_the_method": {"known_error": "This sort of defect wasn't checked systematically, but donors' levels deeper than 0.1 eV were 0.3 eV from measured ones on average, and anion vacancies' 0.5 eV."}}, "run_times": {"this_property": ["Our DFT code, r²SCAN single point (10 atoms, 72 k-points): 7 s on 4 vCPUs (AMD EPYC).", "Our DFT code, HSE06 single point with band energies (10 atoms, 72 k-points, bands at 4 k-points): 72 s on 16 vCPUs (AMD EPYC).", "Our DFT code, r²SCAN single point with band energies (10 atoms, 150 k-points, bands at 4 k-points): 8 s on 4 vCPUs (AMD EPYC).", "Our DFT code, r²SCAN DFPT Γ-point phonons, permittivity and Born charges with their ground state (10 atoms, 120 k-points, further k-points of its own for the field's response): 31 s on 16 vCPUs (AMD EPYC).", "pydefect, finite-size charge corrections, 66 runs: 2 to 4 s each on 4 vCPUs, summing to 2.6 min.", "Its runs, timed or not, include those on the perfect crystal, and the semilocal search for the defect's structures."]}}